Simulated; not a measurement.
{"series": "Guests making the same hops into vacancies of amorphous Fe₄₀Ni₄₀B₂₀: hop 4, between sites of Fe", "what_changes": "the guest", "about": "These values are gathered from the members' own records, and the series may have further members that aren't given here. A pair of members is compared in the methods that have both. The methods disagree on it if two put it in opposite orders, each by more than any stated margin, and it's otherwise too close to tell if one is within that margin. Signs are counted likewise. A percentage is null where the mean size is within the margin. Agreement between methods doesn't show that they're right.", "quantities": [{"quantity": "the energy of putting the guest on that site, against both elements, in eV", "methods_and_checks": ["Plane-wave PAW DFT, on paths that a learned potential proposed, in cells of 100 to 120 atoms that learned potentials quenched. The other methods are single points on them, and PBEsol's and RPBE's are scaled to their own volumes. This missed its check. In 16 cases in Pd–Cu–Si and Fe–Ni–B glasses, changes between guests in the main method's mean activation over the host's own atom were set against those in measured activation energies of diffusion (as tabulated by Faupel et al., Rev. Mod. Phys., 2003). They were off by a mean of 0.92 eV, or 105% of their measured size, and 20 of the 45 over 0.3 eV had the right sign. No barrier, binding, substitution energy or vacancy's energy was checked by itself. Sites differ, and one guest's barriers in one host scatter by a median 60% of their mean."], "members": [{"member": "Be"}, {"member": "Si"}, {"member": "P"}, {"member": "Ti"}, {"member": "Ni"}, {"member": "Cu"}, {"member": "Au"}]}, {"quantity": "the guest's binding to the vacancy, positive where they attract, in eV", "methods_and_checks": ["Plane-wave PAW DFT, on paths that a learned potential proposed, in cells of 100 to 120 atoms that learned potentials quenched. The other methods are single points on them, and PBEsol's and RPBE's are scaled to their own volumes. This missed its check. In 16 cases in Pd–Cu–Si and Fe–Ni–B glasses, changes between guests in the main method's mean activation over the host's own atom were set against those in measured activation energies of diffusion (as tabulated by Faupel et al., Rev. Mod. Phys., 2003). They were off by a mean of 0.92 eV, or 105% of their measured size, and 20 of the 45 over 0.3 eV had the right sign. No barrier, binding, substitution energy or vacancy's energy was checked by itself. Sites differ, and one guest's barriers in one host scatter by a median 60% of their mean."], "members": [{"member": "Be"}, {"member": "Si"}, {"member": "P"}, {"member": "Ti"}, {"member": "Ni"}, {"member": "Cu"}, {"member": "Au"}]}, {"quantity": "the hop's barrier, in eV", "methods_and_checks": ["Plane-wave PAW DFT, on paths that a learned potential proposed, in cells of 100 to 120 atoms that learned potentials quenched. The other methods are single points on them, and PBEsol's and RPBE's are scaled to their own volumes. This missed its check. In 16 cases in Pd–Cu–Si and Fe–Ni–B glasses, changes between guests in the main method's mean activation over the host's own atom were set against those in measured activation energies of diffusion (as tabulated by Faupel et al., Rev. Mod. Phys., 2003). They were off by a mean of 0.92 eV, or 105% of their measured size, and 20 of the 45 over 0.3 eV had the right sign. No barrier, binding, substitution energy or vacancy's energy was checked by itself. Sites differ, and one guest's barriers in one host scatter by a median 60% of their mean."], "members": [{"member": "Be"}, {"member": "Si"}, {"member": "P"}, {"member": "Ti"}, {"member": "Fe"}, {"member": "Ni"}, {"member": "Cu"}, {"member": "Au"}]}, {"quantity": "the energy of forming the vacancy beside the guest and making the hop, over that for the host's own atom, in eV", "methods_and_checks": ["Plane-wave PAW DFT, on paths that a learned potential proposed, in cells of 100 to 120 atoms that learned potentials quenched. The other methods are single points on them, and PBEsol's and RPBE's are scaled to their own volumes. This missed its check. In 16 cases in Pd–Cu–Si and Fe–Ni–B glasses, changes between guests in the main method's mean activation over the host's own atom were set against those in measured activation energies of diffusion (as tabulated by Faupel et al., Rev. Mod. Phys., 2003). They were off by a mean of 0.92 eV, or 105% of their measured size, and 20 of the 45 over 0.3 eV had the right sign. No barrier, binding, substitution energy or vacancy's energy was checked by itself. Sites differ, and one guest's barriers in one host scatter by a median 60% of their mean."], "members": [{"member": "Be"}, {"member": "Si"}, {"member": "P"}, {"member": "Ti"}, {"member": "Ni"}, {"member": "Cu"}, {"member": "Au"}]}]}